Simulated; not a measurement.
{"formula": "CaLaMo2O8", "space_group": "I-4", "property": "effective masses", "method": {"name": "r²SCAN+U without spin–orbit coupling or phonons, as the bare bands' conductivity masses, averaged over each edge's carriers at 300 K", "program": "The DFT code and BoltzTraP2 26.3.1"}, "notes": ["A carrier's mass is the harmonic mean over directions.", "The distance to the next band is the least at one k-point, among the states within 0.1 eV of the edge.", "The masses are averaged over magnetic domains.", "The moments are held in their order, which a real crystal may have lost at 300 K. Another order, even of nearly the same energy, can halve or double a heavy mass.", "Values are capped at 50 mₑ. A heavier mass is only rough, and the interpolation's noise can make it far too light.", "These masses can depend strongly on the U, and with the same U two codes differed by a quarter in one of our tests. Real carriers in such a crystal may hop as small polarons, which are left out.", "The remaining notes are on the crystal's structure and ground state.", "The gap in r²SCAN+U may be too narrow, but a U on Mo or W can also open a gap in a crystal that is really a metal.", "r²SCAN+U can choose the wrong magnetic order, or give one to a crystal that really has none.", "A U can give moments to a compound with one d electron that really has none, as it does the metal SrVO₃, and VO₂, whose ions really pair."], "caution": "Some of these results are doubtful; see the notes after them.", "values": {"electron_mass_mₑ": 4.2, "electron_masses_by_direction_mₑ": {"in the ab plane": 3.6, "along c": 6.4}, "electron_density_of_states_mass_mₑ": 3.7, "effective_density_of_conduction_states_at_300_K_per_cm3": 1.8e+20, "distance_to_the_next_conduction_band_of_its_spin_eV": 0.03, "hole_mass_mₑ": "over 50", "hole_masses_by_direction_mₑ": {"in the ab plane": "over 50", "along c": "over 50"}, "hole_density_of_states_mass_mₑ": 22, "effective_density_of_valence_states_at_300_K_per_cm3": 2.6e+21, "distance_to_the_next_valence_band_of_its_spin_eV": 2.6}, "structure": {"cell": {"a": 5.324, "c": 11.545}, "sites": [["Ca", "2a", 0, 0, 0], ["La", "2c", 0, 0.5, 0.25], ["Mo", "2b", 0, 0, 0.5], ["Mo", "2d", 0, 0.5, 0.75], ["O", "8g", 0.159, 0.2338, 0.4182], ["O", "8g", 0.1558, 0.7547, 0.8316]], "relaxed_in": "r²SCAN+U (U = 2.7 eV on Mo)", "starting_structure": "a calculated one from the Alexandria database"}, "ground_state": {"method": "r²SCAN+U", "program": "dft", "energy_above_hull_meV_per_atom": 30, "magnetic_order": "antiferromagnetic"}, "notes_on_the_results": {"notes": ["Holes: 91 mₑ in the ab plane and 120 along c, with a harmonic mean of 98. Their density-of-states mass, with all bands and valleys, is 22.1 mₑ. At the edge's own wavevector, the next band of its spin lies 2.70 eV lower. Among the states within 0.1 eV of the edge, that vertical distance falls to about 2.60 eV.", "The magnetic cell is twice as large as the crystal's primitive cell. That folds the bands, so the next band can be the same one, brought from another wavevector."], "on_the_method": {"known_error": "We have no test on magnets or on bands as narrow as its electrons' and holes', whose masses depend strongly on the functional and the U, and whose real carriers often hop as small polarons."}}, "run_times": {"this_property": ["r²SCAN+U single point with band energies, 5 runs (24 atoms, 128 k-points, spin-polarised): from 42 s (bands at 7 k-points) to 3.3 min (bands at 320 k-points) on 16 vCPUs (AMD EPYC), summing to 11 min.", "BoltzTraP2, band interpolation and Boltzmann transport (24 atoms, 12 bands, 360 irreducible k-points): 9 s on 4 vCPUs (Intel Xeon).", "Together these used 3.0 vCPU-hours."]}}